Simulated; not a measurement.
{"formula": "Tl3ZnCl5", "space_group": "I4/mcm", "property": "effective masses", "method": {"name": "r²SCAN+rVV10 without spin–orbit coupling or phonons, as the bare bands' conductivity masses, averaged over each edge's carriers at 300 K", "program": "The DFT code and BoltzTraP2 26.3.1", "known_error": "Without spin–orbit coupling, masses in compounds of Tl, Pb, Bi, Po or At can be far off, and in our tests on two lead chalcogenides were about four times the measured ones or more."}, "notes": ["A carrier's mass is the harmonic mean over directions.", "The distance to the next band is the least at one k-point, among the states within 0.1 eV of the edge.", "Spin–orbit coupling on its heavy atoms can change the masses markedly.", "Spin–orbit coupling splits a degenerate valence top, and can make the holes' density-of-states mass lighter.", "Coordinates of k are in the reciprocal axes of the conventional cell.", "The remaining notes are on the crystal's structure and ground state.", "Without spin–orbit coupling, the gap in r²SCAN+rVV10 of a halide of Tl or Pb is typically about 10% too narrow.", "With spin–orbit coupling a gap in r²SCAN+rVV10 is usually too narrow, so it needn't be nearer the real one than the gap without."], "values": {"electron_mass_mₑ": 0.73, "electron_masses_by_direction_mₑ": {"in the ab plane": 0.58, "along c": 1.6}, "electron_density_of_states_mass_mₑ": 0.81, "effective_density_of_conduction_states_at_300_K_per_cm3": 1.8e+19, "conduction_bottom_at": "zone-boundary point k = (0, 0, 1)", "distance_to_the_next_conduction_band_eV": 0.28, "hole_mass_mₑ": 1.5, "hole_masses_by_direction_mₑ": {"in the ab plane": 1.0, "along c": 14}, "hole_density_of_states_mass_mₑ": 3.9, "effective_density_of_valence_states_at_300_K_per_cm3": 1.9e+20, "valence_top_at": "zone-boundary point k = (0, 0, 1)", "distance_to_the_next_valence_band_eV": 0.0}, "structure": {"cell": {"a": 8.251, "c": 14.375}, "sites": [["Tl", "4a", 0, 0, 0.25], ["Tl", "8h", 0.1561, 0.6561, 0], ["Zn", "4b", 0, 0.5, 0.25], ["Cl", "4c", 0, 0, 0], ["Cl", "16l", 0.1542, 0.6542, 0.3451]], "relaxed_in": "r²SCAN+rVV10", "starting_structure": "a calculated one from the Alexandria database"}, "ground_state": {"method": "r²SCAN+rVV10", "program": "dft", "energy_above_hull_meV_per_atom": 0, "magnetic_order": "none"}, "notes_on_the_results": {"notes": ["Two bands meet at the valence top, to within 5 meV."]}, "run_times": {"this_property": ["r²SCAN+rVV10 single point with band energies, 6 runs (18 atoms, 3×3×3 k-mesh): from 13 s (bands at 18 k-points) to 35 s (bands at 320 k-points) on 16 vCPUs, summing to 2.7 min.", "r²SCAN+rVV10 single point with band energies (18 atoms, 3×3×3 k-mesh, bands at 1 k-point): 11 s on 4 vCPUs (Intel Xeon).", "BoltzTraP2, band interpolation and Boltzmann transport (18 atoms, 5 bands, 461 irreducible k-points): 6 s on 4 vCPUs (AMD EPYC).", "Together these used 44 vCPU-minutes."]}}